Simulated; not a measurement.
{"formula": "Ba2Ta2O7", "space_group": "C2/m", "property": "electronic permittivity and Born charges", "method": {"name": "HSE06 perturbation theory, with the ions held, on the structure from r²SCAN", "program": "dft", "known_error": "In our tests of HSE06 on 19 crystals without moments, the electronic permittivity was typically 2% from the measured one, and at worst 35% too low."}, "notes": ["The indices and the reflectance, at normal incidence, hold well below the gap and above the vibrations, and the polarisability is by Clausius and Mossotti's relation. A single permittivity is a mean over directions, and the single index and the reflectance follow from the mean electronic permittivity. The principal indices are listed lowest first, and the birefringence is their spread.", "Tensors have x along a and y in the plane of a and b, and a Born tensor is that of the atom at its site's listed position, with a row for each direction of the field. An element's sites are numbered in the structure's order.", "The structure's stability wasn't tested in HSE06.", "The values leave out spin–orbit coupling.", "The remaining notes are on the crystal's structure and ground state.", "In a wide-gap oxide of Ti, V, Nb, Ta, Mo or W, the gap in r²SCAN is typically 0 to 15% below the measured edge of absorption, by our tests."], "values": {"electronic_permittivity": 2.88, "refractive_index": 1.7, "principal_refractive_indices": [1.686, 1.693, 1.708], "birefringence": 0.023, "reflectance_below_the_gap": 0.067, "electronic_polarisability_Å3_per_formula_unit": 20.7, "electronic_permittivity_tensor": [[2.89, 0, 0.04], [0, 2.87, 0], [0.04, 0, 2.87]], "born_charges_e": [{"site": "Ba", "mean": 2.79, "tensor": [[2.77, 0, 0.09], [0, 2.9, 0], [0.06, 0, 2.71]]}, {"site": "Ta", "mean": 4.17, "tensor": [[4.54, 0, -0.03], [0, 3.89, 0], [0, 0, 4.07]]}, {"site": "O1", "mean": -2.12, "tensor": [[-4.76, 0, 1.03], [0, -0.68, 0], [1.03, 0, -0.92]]}, {"site": "O2", "mean": -2.0, "tensor": [[-1.79, 0, -1.09], [0, -1.32, 0], [-1.06, 0, -2.89]]}, {"site": "O3", "mean": -1.95, "tensor": [[-1.57, -0.14, 0.25], [-0.1, -2.57, 1.21], [0.24, 1.25, -1.72]]}]}, "structure": {"cell": {"a": 7.961, "b": 10.555, "c": 5.474, "beta": 101.68}, "sites": [["Ba", "4g", 0, 0.304, 0], ["Ta", "4i", 0.2229, 0, 0.4143], ["O", "2c", 0, 0, 0.5], ["O", "4i", 0.3858, 0, 0.7038], ["O", "8j", 0.2396, 0.1428, 0.2298]], "relaxed_in": "r²SCAN", "starting_structure": "a calculated one from the Alexandria database"}, "ground_state": {"method": "r²SCAN", "program": "dft", "energy_above_hull_meV_per_atom": 145, "magnetic_order": "none"}, "notes_on_the_results": {"notes": ["The remaining notes are on the crystal's structure and ground state.", "Another structure of this formula, one from the Materials Project in space group Cmcm, lies 132 meV per atom below the crystal."]}, "run_times": {"this_property": ["HSE06 single point (11 atoms, 12 k-points): 11 s on 16 vCPUs (Intel Xeon).", "HSE06 DFPT permittivity and Born charges with their ground state (11 atoms, 12 k-points, further k-points of its own for the field's response): 37 s on 16 vCPUs (Intel Xeon).", "Together these used 13 vCPU-minutes."]}}